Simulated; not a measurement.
{"formula": "BaCu2Ga2Al", "space_group": "Cmcm", "property": "electric field gradients and quadrupole couplings", "method": {"name": "r²SCAN", "program": "dft", "known_error": "In our tests on 74 crystals, 83 quadrupole couplings of various elements lay typically 10% from the measured ones, and within 25% four times in five, though small ones can be far off."}, "notes": ["The gradients are for atoms at rest. Vzz is the tensor's principal value of largest size. A coupling is the size of eQVzz/h, for the isotope's tabulated quadrupole moment Q (Stone, IAEA, INDC(NDS)-0833, 2021)."], "caution": "Some of these results are doubtful; see the notes after them.", "values": {"sites": {"Ba": {"Vzz_1e21_V_per_m2": -11.2, "asymmetry": 0.08, "isotope": "137Ba", "quadrupole_coupling_size_MHz": 63.9, "highest_NQR_line_MHz": 32.0}, "Cu": {"Vzz_1e21_V_per_m2": -1.66, "asymmetry": 0.64, "Vzz_axis": "at 44° to its shortest bond (to Ga)", "isotope": "63Cu", "quadrupole_coupling_size_MHz": 8.84, "highest_NQR_line_MHz": 4.71}, "Ga": {"Vzz_1e21_V_per_m2": -5.86, "asymmetry": 0.55, "isotope": "69Ga", "quadrupole_coupling_size_MHz": 24.2, "highest_NQR_line_MHz": 12.7}, "Al": {"Vzz_1e21_V_per_m2": 1.15, "asymmetry": 0.75, "isotope": "27Al", "quadrupole_coupling_size_MHz": 4.08, "highest_NQR_line_MHz": 1.12}}}, "structure": {"cell": {"a": 10.745, "b": 8.102, "c": 5.155}, "sites": [["Ba", "4c", 0, 0.149, 0.25], ["Cu", "8e", 0.3007, 0, 0], ["Ga", "8g", 0.1965, 0.7744, 0.25], ["Al", "4c", 0, 0.5735, 0.25]], "relaxed_in": "r²SCAN", "starting_structure": "a calculated one from the Open Quantum Materials Database"}, "ground_state": {"method": "r²SCAN", "program": "dft", "energy_above_hull_meV_per_atom": 31, "magnetic_order": "none"}, "notes_on_the_results": {"notes": ["By Löwdin's projections, Cu's d orbitals hold 9.71 electrons, and dxy + dx²−y² − (dxz + dyz)/2 − dz² is −0.01, with z along the axis of Vzz. These counts move charge from anions to cations, so they compare only between sites with like neighbours, and to about 0.03 electron. A positive imbalance makes Vzz more positive, but uneven p orbitals, which aren't counted, often outweigh it.", "At Ba, Ga and Al, a coarser mesh of k-points may change the gradient by up to a quarter, or by 0.04 × 10²¹ V/m² where it is small."]}, "run_times": {"this_property": ["r²SCAN single point with electric field gradients, 2 runs (12 atoms): 11 s (420 k-points) and 19 s (864 k-points) on 16 vCPUs (AMD EPYC).", "r²SCAN single point (12 atoms, 420 k-points): 16 s on 16 vCPUs (AMD EPYC).", "Together these used 12 vCPU-minutes."]}}